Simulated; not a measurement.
{"material": "amorphous SiO₂/largely crystalline HfO₂ with an oxide layer of 75% Nb and 25% Mg", "family": "dipole layers between amorphous silica and largely crystalline hafnia", "design": {"dopant": "Mg", "codopant": "Nb", "share": 75}, "added_cations_1e14_per_cm2": {"Mg": 1.81, "Nb": 5.44}, "method": "Learned potentials made this structure. NEP89 quenched the two films, and PET-MAD relaxed them, and then, with every mass set to 25 u, melted the middle of the stack at 5000 K, held it at 3200 K for 4.5 ps, cooled it to 1400 K in 9 ps and then to 100 K, and relaxed it. r²SCAN at 500 eV (PAW, Γ point, dipole correction) then relaxed it for up to 12 steps, towards 0.12 eV/Å. Atoms tagged 0 stayed where the potentials put them, and those tagged 2 moved as one body. The undoped stacks' and crystalline oxides' values were calculated beforehand in the DFT code, with the same PAW files. A threshold shift is the vacuum step of a blank, which is the same stack with a layer of HfO₂, less this stack's.", "check_against_measurements": "This method missed its check: for six elements, differences between mean shifts were 0.32 V off, where 0.25 was allowed and predicting no change gives 0.44. That supports a large change's direction, and not its size. The other quantities are unchecked. No measured shift was compared for Nb.", "limits": "There is no silicon channel, gate metal or fixed charge, and the layer was put at the interface by hand. The potentials have no explicit long-range electrostatics. PET-MAD's energies favour large dipoles more than r²SCAN's do, so it probably exaggerates differences between layers. The slab's free faces can set its gap. The melt's height is fixed by an assumed volume for each oxide, which the added thickness mostly repeats.", "note": "This is one small glass. Its step scatters from glass to glass by 0.6 to 1.2 V, depending on the layer, so only the mean of many is a prediction. A state's shares are as the DFT code divides it among the atoms, and another division would give other shares.", "zero_of_the_shifts": "The blank only adds HfO₂ to HfO₂, which should shift nothing, yet its vacuum step lies 0.26 ± 0.05 V from that of the stack with no layer, for an unknown cause. So the zero of these shifts is unsure by about that much, and those from the blank were mostly more negative than the measured ones. This layer's mean shift is negative from the blank and positive from the stack with no layer, so the calculation doesn't show which way it moves a threshold.", "threshold_shift_of_all_cells_V": {"mean": -0.23, "standard_error": 0.07, "cells": 128, "mean_from_the_stack_with_no_layer": 0.035}, "r2SCAN": {"vacuum_step_hafnia_less_silica_eV": -0.964, "slab_gap_eV": 3.33, "highest_filled_state_shares": {"Si": 0.0, "O": 0.94, "Hf": 0.06, "Nb": 0.0, "Mg": 0.0}, "lowest_empty_state_shares": {"Si": 0.01, "O": 0.29, "Hf": 0.05, "Nb": 0.66, "Mg": 0.0}, "threshold_shift_V": 0.343, "largest_force_left_eV_per_angstrom": 0.071, "dopants": {"Mg": {"effective_coordination_number": 3.92, "oxygen_bond_angstrom": 2.019, "share_of_its_oxygens_on_Si": 0.67, "share_of_its_oxygens_on_Hf": 0.44}, "Nb": {"effective_coordination_number": 4.36, "oxygen_bond_angstrom": 1.905, "share_of_its_oxygens_on_Si": 0.41, "share_of_its_oxygens_on_Hf": 0.56}}, "Si_O_Si_bridges": 38, "oxygens_on_one_Si": 20, "O_O_bonds": 0}, "structure_from_the_learned_potentials": {"cell_angstrom": [10.5, 10.5, 30.0], "elements": "Si O O Si Si O O O O Si O O O Si O Si O Si O O O O Si O Si Si Si Si O O Si O O O Si Si Si Si O O O O Si O O O Si O O O O O O O O Si O O O O O O O O O Si O Si O Si O Si O O O Hf O O Hf O Hf Hf Hf O O Hf Hf O Hf O O O Hf O Hf O O O O O Hf Hf O O Hf O Hf O O O O O O Hf Hf O O Hf O O O O O Hf O Hf O O O Hf O Hf O O O Hf Hf O O Hf O O O O O Nb Mg Nb O O O Nb O Nb O O O Nb O O O O Nb O O O O Mg O", "tags": "0111101011101010110111000111001100110100100001010011111111011110001000012122112121212112222112111121222122111121111221221211222222122112121121211111111111111111111111111", "positions_angstrom": [[6.169, 8.598, 8.775], [10.334, 10.154, 12.542], [9.743, 3.28, 9.866], [8.942, 0.364, 11.93], [4.498, 8.422, 11.426], [3.147, 6.063, 7.016], [9.208, 9.619, 17.267], [7.966, 6.501, 6.273], [5.318, 8.174, 10.074], [7.014, 8.778, 13.195], [3.006, 5.862, 13.815], [3.481, 0.656, 8.436], [2.785, 3.118, 14.313], [1.668, 5.991, 7.706], [3.65, 9.795, 11.584], [1.436, 3.488, 6.407], [10.499, 9.375, 15.202], [0.745, 9.882, 13.901], [7.749, 8.847, 8.967], [9.412, 4.931, 17.181], [5.042, 1.14, 10.521], [2.784, 1.634, 12.102], [9.06, 3.06, 6.753], [9.16, 4.525, 7.397], [2.323, 1.757, 8.624], [9.397, 3.091, 13.298], [1.923, 2.102, 13.426], [2.832, 6.098, 10.381], [2.502, 4.258, 5.394], [5.231, 5.897, 5.616], [8.843, 7.872, 9.73], [3.218, 7.376, 11.322], [0.892, 1.212, 9.145], [1.892, 6.64, 9.186], [4.225, 0.817, 11.929], [9.187, 6.551, 17.128], [6.396, 6.218, 6.76], [0.156, 9.02, 16.798], [6.425, 4.864, 7.697], [9.197, 1.808, 7.786], [5.527, 8.329, 12.651], [5.918, 7.503, 7.616], [6.14, 3.351, 7.12], [2.119, 2.193, 7.071], [5.834, 2.175, 8.19], [3.014, 2.839, 9.622], [3.899, 4.96, 6.043], [5.07, 0.828, 13.326], [10.445, 3.09, 5.812], [4.702, 3.563, 6.371], [6.82, 9.54, 14.63], [1.61, 0.69, 14.183], [8.927, 4.428, 12.423], [8.188, 7.112, 15.983], [0.631, 6.666, 11.824], [3.547, 3.904, 10.704], [4.13, 5.231, 9.871], [9.108, 0.8, 10.38], [7.493, 2.953, 6.238], [7.072, 4.138, 10.323], [8.259, 6.706, 10.752], [10.08, 8.728, 10.167], [0.078, 7.395, 16.993], [9.209, 6.753, 8.604], [0.376, 6.528, 6.786], [5.028, 0.92, 8.854], [7.725, 9.821, 12.132], [9.854, 1.72, 9.268], [5.696, 10.062, 8.354], [9.309, 6.097, 7.156], [1.32, 4.409, 7.767], [0.216, 2.102, 17.625], [7.332, 10.124, 22.788], [9.008, 8.778, 20.937], [2.079, 2.389, 24.554], [5.583, 3.76, 23.079], [1.579, 8.563, 13.384], [2.125, 8.524, 20.875], [3.834, 6.344, 24.181], [7.243, 8.83, 18.893], [2.082, 3.759, 23.081], [5.601, 10.098, 19.076], [9.082, 9.01, 23.081], [1.975, 0.761, 20.567], [5.585, 5.199, 24.605], [7.22, 2.26, 20.417], [0.18, 7.47, 20.558], [7.331, 7.598, 22.597], [0.334, 6.346, 24.181], [0.329, 7.598, 22.597], [9.082, 7.64, 24.554], [5.674, 8.845, 20.922], [3.201, 3.113, 16.495], [5.584, 10.449, 24.604], [2.112, 4.602, 18.987], [3.851, 8.66, 18.969], [0.5, 5.838, 19.434], [9.082, 3.497, 20.925], [2.079, 7.639, 24.556], [9.374, 2.165, 16.793], [2.081, 9.01, 23.083], [7.334, 6.345, 24.18], [3.827, 7.598, 22.598], [5.533, 0.973, 20.577], [0.332, 1.096, 24.179], [0.332, 10.123, 22.791], [0.337, 2.002, 20.566], [8.486, 6.684, 18.612], [7.654, 3.549, 18.641], [3.704, 0.584, 18.873], [0.328, 2.347, 22.595], [5.778, 6.311, 20.249], [3.598, 3.162, 18.626], [9.216, 4.842, 19.392], [7.352, 7.416, 20.414], [9.082, 10.448, 24.605], [3.826, 2.347, 22.595], [8.03, 5.732, 14.337], [0.334, 4.874, 22.792], [2.083, 10.448, 24.605], [3.032, 5.913, 20.007], [5.58, 2.39, 24.55], [2.3, 4.777, 17.052], [4.124, 7.372, 20.539], [2.085, 5.197, 24.606], [3.833, 1.096, 24.179], [9.08, 2.39, 24.55], [3.833, 4.874, 22.791], [5.58, 7.64, 24.553], [9.083, 3.761, 23.079], [7.312, 0.859, 18.895], [7.333, 1.097, 24.178], [3.832, 10.123, 22.791], [9.057, 1.01, 20.756], [0.282, 3.303, 18.84], [5.582, 9.011, 23.08], [3.856, 2.156, 20.388], [7.328, 2.35, 22.594], [5.547, 3.396, 20.92], [8.936, 10.097, 19.277], [9.084, 5.199, 24.605], [8.974, 6.195, 20.93], [7.333, 4.876, 22.789], [0.136, 0.893, 18.721], [8.812, 3.664, 14.691], [2.248, 9.794, 19.162], [0.998, 8.611, 11.343], [8.62, 4.783, 10.522], [4.442, 3.611, 12.02], [2.237, 4.808, 11.22], [10.267, 6.048, 14.379], [4.436, 4.582, 13.765], [1.617, 9.565, 17.31], [7.884, 3.408, 16.671], [6.115, 5.332, 13.558], [4.064, 1.253, 15.941], [6.761, 2.04, 15.859], [5.628, 0.652, 15.332], [0.307, 8.982, 19.286], [7.083, 4.876, 15.983], [1.518, 2.077, 16.756], [4.722, 4.068, 15.478], [1.228, 6.596, 13.486], [0.493, 2.834, 13.098], [7.905, 7.474, 13.394], [2.041, 3.388, 20.87], [5.852, 10.05, 16.916], [7.474, 8.93, 16.491], [8.684, 1.704, 12.83]]}, "structure_after_r2SCAN": {"cell_angstrom": [10.5, 10.5, 30.0], "elements": "Si O O Si Si O O O O Si O O O Si O Si O Si O O O O Si O Si Si Si Si O O Si O O O Si Si Si Si O O O O Si O O O Si O O O O O O O O Si O O O O O O O O O Si O Si O Si O Si O O O Hf O O Hf O Hf Hf Hf O O Hf Hf O Hf O O O Hf O Hf O O O O O Hf Hf O O Hf O Hf O O O O O O Hf Hf O O Hf O O O O O Hf O Hf O O O Hf O Hf O O O Hf Hf O O Hf O O O O O Nb Mg Nb O O O Nb O Nb O O O Nb O O O O Nb O O O O Mg O", "tags": "0111101011101010110111000111001100110100100001010011111111011110001000012122112121212112222112111121222122111121111221221211222222122112121121211111111111111111111111111", "positions_angstrom": [[6.169, 8.598, 8.775], [10.288, 10.112, 12.484], [9.747, 3.264, 9.864], [8.902, 0.291, 11.856], [4.485, 8.386, 11.399], [3.147, 6.063, 7.016], [9.151, 9.444, 17.138], [7.966, 6.501, 6.273], [5.316, 8.147, 10.057], [7.008, 8.696, 13.124], [2.979, 5.82, 13.794], [3.481, 0.656, 8.436], [2.708, 3.058, 14.214], [1.668, 5.991, 7.706], [3.629, 9.756, 11.507], [1.436, 3.488, 6.407], [10.456, 9.276, 15.096], [0.71, 9.818, 13.818], [7.749, 8.847, 8.967], [9.363, 4.786, 17.048], [5.044, 1.13, 10.507], [2.737, 1.575, 12.013], [9.06, 3.06, 6.753], [9.16, 4.525, 7.397], [2.323, 1.757, 8.624], [9.335, 3.004, 13.194], [1.861, 2.03, 13.328], [2.828, 6.064, 10.373], [2.502, 4.258, 5.394], [5.231, 5.897, 5.616], [8.822, 7.86, 9.732], [3.211, 7.34, 11.307], [0.892, 1.212, 9.145], [1.892, 6.64, 9.186], [4.187, 0.776, 11.873], [9.169, 6.409, 16.989], [6.396, 6.218, 6.76], [0.11, 8.874, 16.68], [6.425, 4.864, 7.697], [9.197, 1.808, 7.786], [5.493, 8.278, 12.633], [5.918, 7.503, 7.616], [6.14, 3.351, 7.12], [2.119, 2.193, 7.071], [5.834, 2.175, 8.19], [3.039, 2.846, 9.58], [3.899, 4.96, 6.043], [5.027, 0.752, 13.261], [10.445, 3.09, 5.812], [4.702, 3.563, 6.371], [6.833, 9.461, 14.552], [1.577, 0.623, 14.099], [8.866, 4.361, 12.352], [8.142, 6.977, 15.876], [0.637, 6.589, 11.775], [3.572, 3.885, 10.676], [4.14, 5.225, 9.856], [9.089, 0.754, 10.319], [7.493, 2.953, 6.238], [7.063, 4.099, 10.238], [8.196, 6.687, 10.712], [10.071, 8.691, 10.171], [0.063, 7.243, 16.828], [9.209, 6.753, 8.604], [0.376, 6.528, 6.786], [5.028, 0.92, 8.854], [7.696, 9.727, 12.034], [9.854, 1.72, 9.268], [5.696, 10.062, 8.354], [9.309, 6.097, 7.156], [1.32, 4.409, 7.767], [0.139, 1.937, 17.466], [7.265, 9.908, 22.626], [8.933, 8.577, 20.776], [2.011, 2.173, 24.391], [5.515, 3.544, 22.916], [1.557, 8.512, 13.3], [2.053, 8.334, 20.71], [3.767, 6.128, 24.019], [7.169, 8.639, 18.711], [2.015, 3.543, 22.918], [5.525, 9.908, 18.94], [9.014, 8.794, 22.919], [1.878, 0.541, 20.406], [5.518, 4.982, 24.442], [7.159, 2.07, 20.26], [0.095, 7.272, 20.394], [7.264, 7.382, 22.434], [0.267, 6.129, 24.019], [0.262, 7.381, 22.434], [9.015, 7.424, 24.392], [5.612, 8.641, 20.764], [3.134, 2.984, 16.377], [5.517, 10.233, 24.442], [2.046, 4.409, 18.875], [3.775, 8.452, 18.804], [0.438, 5.635, 19.309], [9.03, 3.292, 20.766], [2.012, 7.423, 24.394], [9.298, 2.002, 16.634], [2.014, 8.793, 22.92], [7.267, 6.129, 24.018], [3.76, 7.381, 22.435], [5.479, 0.777, 20.44], [0.265, 0.88, 24.016], [0.265, 9.907, 22.628], [0.252, 1.812, 20.406], [8.518, 6.571, 18.49], [7.59, 3.376, 18.498], [3.65, 0.389, 18.753], [0.261, 2.131, 22.432], [5.712, 6.128, 20.012], [3.532, 2.967, 18.485], [9.149, 4.659, 19.243], [7.283, 7.223, 20.247], [9.015, 10.232, 24.442], [3.758, 2.131, 22.433], [7.962, 5.626, 14.227], [0.267, 4.658, 22.629], [2.016, 10.232, 24.443], [2.936, 5.712, 19.934], [5.512, 2.174, 24.388], [2.253, 4.646, 16.951], [4.068, 7.166, 20.368], [2.018, 4.981, 24.444], [3.765, 0.88, 24.017], [9.012, 2.174, 24.388], [3.765, 4.657, 22.629], [5.513, 7.424, 24.39], [9.015, 3.545, 22.916], [7.248, 0.668, 18.756], [7.266, 0.88, 24.015], [3.764, 9.907, 22.629], [8.997, 0.799, 20.623], [0.215, 3.126, 18.684], [5.514, 8.795, 22.918], [3.8, 1.956, 20.239], [7.26, 2.133, 22.432], [5.483, 3.198, 20.752], [8.862, 9.908, 19.136], [9.016, 4.983, 24.442], [8.886, 5.981, 20.787], [7.266, 4.66, 22.626], [0.039, 0.725, 18.561], [8.764, 3.551, 14.598], [2.186, 9.594, 19.038], [1.034, 8.526, 11.283], [8.592, 4.773, 10.46], [4.448, 3.539, 11.98], [2.247, 4.759, 11.191], [10.226, 5.94, 14.288], [4.377, 4.524, 13.721], [1.57, 9.428, 17.185], [7.828, 3.274, 16.53], [6.029, 5.314, 13.492], [3.998, 1.12, 15.839], [6.689, 1.911, 15.768], [5.562, 0.52, 15.24], [0.241, 8.78, 19.121], [7.029, 4.752, 15.866], [1.449, 1.937, 16.61], [4.686, 3.945, 15.405], [1.192, 6.537, 13.456], [0.426, 2.735, 12.98], [7.883, 7.38, 13.299], [1.973, 3.168, 20.718], [5.753, 9.884, 16.798], [7.395, 8.773, 16.415], [8.593, 1.632, 12.738]]}, "run_times": ["melt and quench of 2 cells with the learned potential PET-MAD, 64 runs (169 atoms): 3,470 to 7,090 s each on 4 vCPUs (AMD EPYC, Intel Xeon).", "r²SCAN relaxation, 128 runs (169 atoms): 114 to 1,054 s each on 16 vCPUs (AMD EPYC, Intel Xeon).", "HSE06 single point, 4 runs (169 atoms): 475 to 845 s each on 16 vCPUs (AMD EPYC, Intel Xeon)."]}